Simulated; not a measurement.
{"formula": "TlBiTeSe", "space_group": "R3m", "property": "relaxed structure and formation energy", "method": {"name": "r²SCAN+rVV10", "program": "dft"}, "notes": ["A learned potential took the relaxation's first steps, and DFT finished it. No distortion of lower symmetry was looked for, except any that an order of spins or orbitals brings, so the crystal may be unstable against one.", "The values with spin–orbit coupling rest on a further run, with no atom moved. All the others leave it out. In our tests on four compounds of Pb, formation energies lay 0.12 eV per atom below measured enthalpies on average without the coupling, and 0.03 below with it.", "The hull is built from a list of measured and predicted phases of these elements, in the same method. Most of those were relaxed by a learned potential and then loosely by DFT, which in a few left the potential's cell as it was.", "Without spin–orbit coupling, which lowers free atoms of Tl, Pb, Bi and Po, the cohesive energy is too high.", "Its two gaps alone don't show whether spin–orbit coupling has inverted the bands.", "Without spin–orbit coupling, the gap in r²SCAN+rVV10 of a compound of Pb, Bi or Po can be far wider than the real one, as it is in PbTe and Bi₂Te₃.", "With spin–orbit coupling a gap in r²SCAN+rVV10 is usually too narrow, unless the bands are inverted, so it needn't be nearer the real one than the gap without."], "caution": "Some of these results are doubtful; see the notes after them.", "structure": {"cell": {"a": 4.384, "c": 23.126}, "sites": [["Tl", "3a", 0, 0, 0], ["Bi", "3a", 0, 0, 0.4865], ["Te", "3a", 0, 0, 0.231], ["Se", "3a", 0, 0, 0.7496]], "relaxed_in": "r²SCAN+rVV10", "before_relaxation": {"source": "a calculated one from the Open Quantum Materials Database", "space_group": "R3m", "cell": {"a": 4.418, "c": 23.164}, "sites": [["Tl", "3a", 0, 0, 0], ["Bi", "3a", 0, 0, 0.4879], ["Te", "3a", 0, 0, 0.2331], ["Se", "3a", 0, 0, 0.7513]]}}, "values": {"formation_energy_eV_per_atom": -0.421, "energy_above_hull_meV_per_atom": 4, "cohesive_energy_eV_per_atom": 2.95, "band_gap_eV": 0.52, "gap_is_direct": true, "least_direct_gap_eV": 0.52, "density_g_per_cm3": 8.02, "volume_Å3_per_atom": 32.07, "magnetic_order": "none", "formation_energy_with_spin_orbit_eV_per_atom": -0.33, "band_gap_with_spin_orbit_eV": 0.15, "least_direct_gap_with_spin_orbit_eV": 0.15, "dimensions_of_bonding": 3, "is_polar": true, "nearest_neighbours_Å": {"Bi–Se": 3.01, "Bi–Te": 3.11, "Tl–Se": 3.18}, "neighbours": {"Tl": "3 Se at 3.18 Å and 3 Te at 3.46 Å [TlSe₃Te₃ octahedron, angles 78 to 97°]", "Bi": "3 Se at 3.01 Å and 3 Te at 3.11 Å [BiSe₃Te₃ octahedron]", "Te": "3 Bi at 3.11 Å and 3 Tl at 3.46 Å", "Se": "3 Bi at 3.01 Å and 3 Tl at 3.18 Å"}, "lowest_mixture_of_other_formulas": [{"formula": "TlBiSe2", "space_group": "R-3m", "share_of_atoms": 0.5, "formation_energy_eV_per_atom": -0.505, "structure_is_from": "the Materials Project"}, {"formula": "TlBiTe2", "space_group": "R-3m", "share_of_atoms": 0.5, "formation_energy_eV_per_atom": -0.345, "structure_is_from": "the Materials Project"}], "energy_above_that_mixture_meV_per_atom": 4}, "notes_on_the_results": {"notes": ["With a gap as narrow as this crystal's, r²SCAN+rVV10 can put the wrong valley lowest, as it does in Ge.", "Through its 3 Te and 3 Se, Tl shares edges with 6 Tl and 6 Bi, and corners with 6 Bi. Through its 3 Te and 3 Se, Bi shares edges with 6 Tl and 6 Bi, and corners with 6 Tl.", "The formation energy is relative to hcp Tl, rhombohedral Bi, trigonal Te and trigonal Se.", "Learned potentials relaxed some other structures of this formula and put them higher, and DFT didn't calculate them. The nearest is in space group P4/mmm, and is estimated to lie about 175 meV per atom higher.", "The relaxed crystal is itself among the listed phases, one from OQMD.", "No moments survive from a start with parallel spins.", "The band gap is direct, at Γ."], "on_the_method": {"known_error": "On compounds with a large volume per atom in our tests, it missed measured formation enthalpies by 0.06 eV per atom and volumes by 1.7% on average. Its competing phases and elements may have used any of our builds. Put on one zero, their energies agreed within 0.13 meV per atom in nine of ten, but about one magnetic run in fifty ended in another state."}}, "run_times": {"relaxation_and_ground_state": ["The learned potential PET-MAD, first guess at the structure, which DFT may not use (4 atoms): 13 s on 4 vCPUs (AMD EPYC).", "r²SCAN+rVV10 single point, 2 runs (4 atoms): 9 s (108 k-points) and 12 s (75 k-points, spin-polarised) on 4 vCPUs (Intel Xeon).", "r²SCAN+rVV10 relaxation, 2 runs (4 atoms): 24 s (196 k-points, 8 steps) and 56 s (338 k-points, 5 steps) on 4 vCPUs (Intel Xeon).", "r²SCAN+rVV10 single point with band energies, 2 runs (4 atoms, 196 k-points): 9 s (bands at 19 k-points) and 19 s (bands at 98 k-points) on 4 vCPUs (Intel Xeon).", "r²SCAN+rVV10+SOC single point with band energies (4 atoms, 108 k-points, bands at 8 k-points): 17 s on 4 vCPUs (Intel Xeon).", "r²SCAN+rVV10+SOC single point with band energies (4 atoms, 108 k-points, with a search for the band edges over many further k-points): 10 s on 16 vCPUs (Intel Xeon).", "Together these used 13 vCPU-minutes."]}}